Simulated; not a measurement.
{"formula": "Mg2Rh5SnB2", "space_group": "P4/mbm", "property": "plasma frequency and Fermi velocity", "method": {"name": "r²SCAN", "program": "The DFT code and BoltzTraP2 26.3.1", "known_error": "In our tests on 28 metals, its plasma frequencies missed the measured ones by 13% in the median and were mostly too high, most of all in the magnets Fe and FeSn, at 1.7 and 2.6 times the measured."}, "notes": ["BoltzTraP2 interpolated the bands from 1344 irreducible k-points. The sums over the Fermi surface are at 300 K, without spin–orbit coupling. The plasma frequency is Drude's, unscreened. All electrons are taken to have one mean free path λ, which isn't calculated. Correlations that make electrons heavier are left out."], "structure": {"cell": {"a": 9.529, "c": 2.963}, "sites": [["Mg", "4g", 0.1756, 0.6756, 0], ["Rh", "2c", 0, 0.5, 0.5], ["Rh", "8j", 0.0723, 0.2223, 0.5], ["Sn", "2a", 0, 0, 0], ["B", "4g", 0.378, 0.878, 0]], "relaxed_in": "r²SCAN", "starting_structure": "a calculated one from the Alexandria database"}, "values": {"plasma_frequency_eV": 2.73, "rms_fermi_velocity_1e5_m_per_s": 4.28, "resistivity_times_mean_free_path_1e-16_ohm_m2": 31.8, "lowest_plasma_frequency_eV": 2.45, "highest_plasma_frequency_eV": 3.2, "resistivity_times_mean_free_path_along_best_axis_1e-16_ohm_m2": 23.6, "resistivity_times_mean_free_path_along_worst_axis_1e-16_ohm_m2": 38.5}, "ground_state": {"method": "r²SCAN", "program": "dft", "energy_above_hull_meV_per_atom": 0, "magnetic_order": "none"}, "notes_on_the_results": {"notes": ["The plasma frequency is 2.45 eV in the ab plane and 3.20 along c, with a root mean square of 2.73. On their own k-mesh, these sums have 0.21 states per eV and atom at the Fermi level.", "The resistivity times λ is 38.5 × 10⁻¹⁶ Ω m² in the ab plane and 23.6 along c, with a harmonic mean of 31.8."]}, "run_times": {"this_property": ["r²SCAN single point with band energies, 10 runs (20 atoms, 162 k-points): from 11 s (bands at 45 k-points) to 2.6 min (bands at 672 k-points) on 16 vCPUs, summing to 7.7 min.", "BoltzTraP2, band interpolation and Boltzmann transport, 5 runs (20 atoms): from 2 s (10 bands, 45 irreducible k-points) to 15 s (11 bands, 1,344 irreducible k-points) on 4 vCPUs (AMD EPYC), summing to 30 s.", "Together these used 2.1 vCPU-hours."]}}